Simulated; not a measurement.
{"formula": "Ca2PtGa", "space_group": "P2_1/m", "property": "magnetic ground state among collinear orders", "method": {"name": "r²SCAN", "program": "dft", "known_error": "On metals with no moment on V to Ni or in an f shell in our tests, it told rightly whether a magnet has a net moment or is an antiferromagnet in 4 of 7, gave moments to 7 of 18 that have no magnetic order, and made weak magnets' moments several times too large. Its competing phases and elements may have used any of our builds. Put on one zero, their energies agreed within 0.13 meV per atom in nine of ten, but about one magnetic run in fifty ended in another state."}, "notes": ["The moments are spins alone, and a site's is that within a sphere whose radius is about 0.4 of its atom's shortest bond.", "The values with spin–orbit coupling rest on a further run, with no atom moved and the spins started along c. All the others leave it out.", "The polarisation is averaged over about 0.1 eV.", "This is the lowest state found from two collinear starts."], "caution": "Some of these results are doubtful; see the notes after them.", "values": {"magnetic_order": "ferromagnetic", "kind_of_order_is_decided_in_this_method": false, "net_moment_μB_per_formula_unit": 0.25, "magnetisation_T": 0.029, "site_moments_μB": {"Pt": 0.05, "Ga": 0.03}, "spin_polarisation_at_fermi_level_percent": 7, "with_spin_orbit": {"net_spin_moment_μB_per_formula_unit": 0.25}, "without_it_on_the_same_k_points": {"net_spin_moment_μB_per_formula_unit": 0.29}}, "structure": {"cell": {"a": 5.772, "b": 4.271, "c": 8.406, "beta": 106.06}, "sites": [["Ca", "2e", 0.2007, 0.25, 0.4236], ["Ca", "2e", 0.7304, 0.25, 0.9317], ["Pt", "2e", 0.1662, 0.25, 0.7782], ["Ga", "2e", 0.6488, 0.25, 0.2783]], "relaxed_in": "r²SCAN", "starting_structure": "a calculated one from the Alexandria database"}, "ground_state": {"method": "r²SCAN", "program": "dft", "energy_above_hull_meV_per_atom": 49}, "notes_on_the_results": {"notes": ["The magnetic order is undecided, since no order with opposed spins was tried. The values are for parallel spins. DFT often gives a metal weak moments that the real one lacks, so this one's may not be real."]}}